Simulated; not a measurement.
{"formula": "MgAl2O4", "space_group": "Pnma", "property": "point defect", "of": {"defect": "Mg on Al's site", "site": ["Al", "4c", 0.0585, 0.25, 0.3834]}, "method": {"name": "HSE06 supercell at one k-point, with the atoms held where r²SCAN left them after a search in PBEsol, and corrected for its size", "program": "VASP 6.6.1, with our DFT code for the band gap and the permittivities, and pydefect 0.10.1 for the correction", "known_error": "This sort of defect wasn't checked systematically, but donors' levels deeper than 0.1 eV were 0.3 eV from measured ones on average, and anion vacancies' 0.5 eV; it binds localised holes less deeply than our study in r²SCAN, by up to 2 eV in the widest gaps."}, "notes": ["Only the nearest neighbours are listed, so longer bonds may be left out.", "The remaining notes are on the crystal's structure and ground state.", "The measured crystal that matches it was made under high pressure, and may be only metastable at normal pressure.", "A real form can lie above another if it is made at high pressure or temperature. DFT can also misrank two forms, as r²SCAN puts rutile above anatase, and hcp Co above bcc.", "The gap in r²SCAN is typically 20 to 30% too narrow, by our tests."], "caution": "Some of these results are doubtful; see the notes after them.", "values": {"host_band_gap_eV": 7.13, "stable_charges": [0, -1], "further_charges_may_be_stable": true, "transition_levels": [{"charges": "0/-1", "above_valence_band_eV": 0.79, "below_conduction_band_eV": 6.35}]}, "structure": {"cell": {"a": 8.661, "b": 2.784, "c": 9.932}, "sites": [["Mg", "4c", 0.2451, 0.25, 0.1524], ["Al", "4c", 0.0585, 0.25, 0.3834], ["Al", "4c", 0.0868, 0.25, 0.8967], ["O", "4c", 0.0883, 0.25, 0.5706], ["O", "4c", 0.2992, 0.25, 0.8315], ["O", "4c", 0.3799, 0.25, 0.5292], ["O", "4c", 0.4638, 0.25, 0.2838]], "relaxed_in": "r²SCAN", "starting_structure": "a measured one from the Crystallography Open Database"}, "ground_state": {"method": "r²SCAN", "program": "our DFT code", "energy_above_hull_meV_per_atom": 90, "magnetic_order": "none"}, "notes_on_the_results": {"notes": ["Charges from +1 to −1 were calculated, in a supercell of 112 atoms whose images lie 10.3 Å apart. There, at one mean-value k-point, away from Γ, VASP relaxed ten defect structures with PBEsol, and then, with r²SCAN, the best at each charge that the defect held. A relaxation stops, often at its first step in the second functional, once it is predicted to gain under 4 meV more in the first or 8 meV in the second, and that gain is counted. One that runs out of steps may have up to 50 meV left. The size correction (after Kumagai and Oba) uses a static permittivity of 12 to 20 by axis. Of two sites it is on the one that is lowest at a charge of −1, by 0.28 eV in PBEsol. Its other charges were started only there, and on another site its levels may differ.", "VASP then ran HSE06 on two of the defect's structures and on the perfect cell, with the atoms held. Those are the states that were stable in r²SCAN or might become so, and the hybrid hasn't tested any other charge. The valence-band top is the perfect cell's highest level, moved by r²SCAN's step from its k-point to the true top, and the gap of 7.1 eV is HSE06's by our DFT code.", "As the Fermi level rises through the gap, the defect's charge goes from 0 to −1. (0/−1) lies 0.79 eV above the valence-band top and 6.35 eV below the conduction-band bottom. No positive state was found to be stable in the gap (but no starting structure put a second hole into the first one's distortion).", "Counting from the valence-band top, the study from r²SCAN's energies, in the same gap, has (0/−1) at 1.53 eV. That study's energy at a charge of 0 isn't plain r²SCAN's, whose self-interaction tends to spread a carrier. The trapped hole's energy is taken from its orbital, as calculated in the same structure without that carrier.", "At a charge of −1, it has 6 O at 1.97 to 2.06 Å, where Al had 6 O at 1.85 to 1.94 Å. At a charge of 0, with one unpaired electron and 85% of the atoms' spin on two O, it has 6 O at 1.95 to 2.22 Å, where Al had 6 O at 1.85 to 1.94 Å.", "With self-interaction taken out, the study in r²SCAN traps a hole 1.53 eV from the valence-band top, at a charge of 0. Methods can differ by half an eV or more on such a carrier, even on one structure.", "HSE06 often makes so wide a gap too narrow, by a few tenths of an eV or, in the widest, by over 2 eV, so levels may lie further from one edge or both than is given, and one just inside the true gap may be missed.", "The remaining notes are on the crystal's structure and ground state.", "The crystal lies 90 meV per atom above another structure of this formula, a measured one (COD 9005807) in space group Fd-3m."]}, "run_times": {"this_property": ["Our DFT code, r²SCAN single point (28 atoms, 40 k-points): 9 s on 4 vCPUs (AMD EPYC).", "Our DFT code, HSE06 single point (28 atoms, 24 k-points): 32 s on 16 vCPUs (AMD EPYC).", "Our DFT code, r²SCAN single point with band energies (28 atoms, 108 k-points, bands at 4 k-points): 39 s on 4 vCPUs (Intel Xeon).", "Our DFT code, r²SCAN DFPT Γ-point phonons, permittivity and Born charges with their ground state (28 atoms, 40 k-points, further k-points of its own for the field's response): 45 s on 16 vCPUs (AMD EPYC).", "pydefect, finite-size charge corrections, 19 runs: 2 to 3 s each on 4 vCPUs, summing to 41 s.", "Its runs, timed or not, include those on the perfect crystal, and the semilocal search for the defect's structures."]}}